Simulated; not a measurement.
{"formula": "La4Cu4O4Se3S", "space_group": "P4mm", "property": "lattice thermal conductivity", "of": {"temperature_K": 300}, "method": {"name": "the phonons' Boltzmann equation with three-phonon, four-phonon and isotope scattering, and wave-like tunnelling between branches, on forces from r²SCAN", "program": "The DFT code, phono3py 4.13 and FourPhonon 1.3, with our own scripts for the force constants", "known_error": "In our tests near 300 K, some in PBEsol, crystals that were too anharmonic for this method or had imaginary modes came out at 0.3 to 4 times the measured value."}, "notes": ["Se and S are ordered here on sites with like surroundings, over which a real sample may mix them at random. The conductivity is the ordered model's. Scattering by disorder is left out, so the disordered alloy's may be several times lower, above all where it mixes unlike masses.", "An element's sites are numbered in the order in which the structure lists them.", "Wavevectors q are in the reciprocal axes of the conventional cell.", "The remaining notes are on the crystal's structure and ground state.", "r²SCAN puts Cu's and Ag's filled d levels too high, so such a compound's gap is typically 0.6 to 1.1 eV too narrow, and can close."], "caution": "Some of these results are doubtful; see the notes after them.", "values": {"conductivity_W_per_m_K": null}, "structure": {"cell": {"a": 5.717, "c": 8.737}, "sites": [["La", "1a", 0, 0, 0.0003], ["La", "1b", 0.5, 0.5, 0.0017], ["La", "2c", 0.5, 0, 0.2855], ["Cu", "4d", 0.2642, 0.2642, 0.634], ["O", "4d", 0.2501, 0.2501, 0.1433], ["Se", "1a", 0, 0, 0.4802], ["Se", "2c", 0.5, 0, 0.806], ["S", "1b", 0.5, 0.5, 0.4736]], "relaxed_in": "r²SCAN", "starting_structure": "a calculated one from the Materials Project"}, "ground_state": {"method": "r²SCAN", "program": "dft", "energy_above_hull_meV_per_atom": 0, "magnetic_order": "none"}, "notes_on_the_results": {"notes": ["The conductivity isn't settled, since at 300 K the calculated widths of its phonons are on average 11.4% of their frequencies, and we trust this perturbation theory only up to 8%. The fitted force constants give no imaginary phonon.", "The solution itself came to 1.98 W/(m K), as a mean over directions. That and the figures below may be far off, and count as no values. In our tests, crystals that were too anharmonic mostly came out at 0.4 to 0.9 times their measured conductivities, but CuI at 4 times. The force constants were fitted to the forces in 86 randomly displaced supercells, with Born charges found by perturbation theory with r²SCAN.", "By direction, the solution came to 2.61 W/(m K) in the plane of a and b, and 0.72 along c.", "The heat capacity is 2.12 MJ/(m³ K). In displacements as large as classical thermal motion's, the cubic forces are 18% of the harmonic ones. The strongest bonds set that figure, which says little of a loosely held atom. Over all the modes, most of which carry little heat, the phonons' widths are on average 11.4% of their frequencies. Four-phonon collisions make 14% of the scattering of those that carry the heat.", "Half of the heat is carried by phonons below 197 cm⁻¹, and nine tenths below 398, in a spectrum that reaches 544. Half is carried by free paths of over 4.2 nm, in modes that hold 3.3% of the heat capacity. Half is carried by phonons that are faster than 2.9 km/s, and half by those that live longer than 1.3 ps. These medians follow whichever modes still carry the heat, so more scattering can raise them. Those figures are of the mean over directions. In the worst one, half of the heat is carried by modes that hold 0.10% of the heat capacity, and the carriers' velocities have a median component that way of 1.9 km/s, and their lifetimes a median of 7.5 ps. In the best, those are 1.9%, 2.6 km/s and 1.2 ps.", "By frequency, in steps of 50 cm⁻¹ from zero, the shares of the heat are 32, 6, 10, 2, 0, 2, 20, 19, 4 and 3%, with 2% above 500. By branch, counted from the lowest at each wavevector, the first 6 carry 10, 12, 12, 0, 1 and 0%, and the other 42 together 65%.", "These are the 8 modes with the largest shares of the heat on this mesh of 405 wavevectors, each with its number of equivalent wavevectors, its frequency, speed and lifetime, and their joint share: branch 3 at q = (1/9, 0, 0), ×4, 30 cm⁻¹, 4.2 km/s, 19 ps, 4.8%; branch 2 at q = (1/9, 0, 0), ×4, 19 cm⁻¹, 2.9 km/s, 28 ps, 3.4%; branch 1 at q = (1/9, 0, 1/5), ×8, 21 cm⁻¹, 2.0 km/s, 28 ps, 3.0%; branch 3 at q = (0, 0, 1/5), ×2, 29 cm⁻¹, 3.8 km/s, 23 ps, 2.9%; branch 43 at q = (1/9, 0, 1/5), ×8, 352 cm⁻¹, 10 km/s, 1.3 ps, 2.0%; branch 3 at q = (1/9, 0, 1/5), ×8, 41 cm⁻¹, 3.7 km/s, 4.5 ps, 1.8%; branch 2 at q = (1/9, 0, 1/5), ×8, 26 cm⁻¹, 2.5 km/s, 7.0 ps, 1.2%; branch 1 at q = (1/9, 1/9, 1/5), ×8, 26 cm⁻¹, 2.0 km/s, 13 ps, 1.2%. The modes nearest Γ also stand for the longer waves that the mesh misses, so their shares, and those of the lowest frequencies, depend on the mesh.", "It would be 19% higher without four-phonon scattering, the same with one isotope of each element, and 2% lower by relaxation times, which treat every collision as resisting the flow. Tunnelling between modes gives 14% of it, or 0.29 W/(m K), which is left out of the shares of the heat above. Our own correction for the longest sound waves, which phono3py's mesh samples poorly, gives 7% of the conductivity. In grains of 100 nm, whose walls scatter every phonon, it is 1.77 W/(m K), or 89% as much. That includes 0.28 W/(m K) of tunnelling, which was calculated again with the walls' scattering added to the modes' widths. Of the heat in those grains, tunnelling aside, half is carried below 311 cm⁻¹ and nine tenths below 410, and the lowest three branches carry 27%. With tunnelling, the conductivity within such a grain is 2.37 W/(m K) along a, 2.37 along b and 0.55 along c. Tunnelling isn't calculated again for the mean values without four-phonon scattering and with one isotope of each element, but is held at 0.29 W/(m K).", "By the fitted force constants, the lowest optical mode at Γ is 63 cm⁻¹, moving the atoms mostly perpendicular to c, with 53% of its kinetic energy on Cu and 35% on La (17% on La3 and 10% on La2); and the lowest mode of the waves that double the cell, at Z, is 35 cm⁻¹, moving the atoms mostly perpendicular to c, with 73% of its kinetic energy on La (37% on La3 and 19% on La2). Under 40 cm⁻¹ the fit can be off by tens of cm⁻¹, and can hide a weak instability. A mode can be low because its atoms are heavy, so these shares needn't show which atom is held most loosely.", "At 300 K its phonons are strongly damped. Heat then also shifts their frequencies, which is left out, and can change the value by a third or more.", "A separate calculation of its harmonic spectrum, by frozen waves, found no imaginary mode at its own wavevectors."]}, "run_times": {"this_property": ["Drawing of randomly displaced supercells: 2 s on 4 vCPUs (AMD EPYC).", "r²SCAN single point, 88 runs: from 9 s (48 atoms, 2×2×2 k-mesh) to 64 s (80 atoms, 2×2×2 k-mesh) on 16 vCPUs, summing to 40 min.", "r²SCAN single point, 2 runs (48 atoms, 6 k-points): 39 s each on 4 vCPUs (AMD EPYC).", "r²SCAN DFPT permittivity and Born charges with their ground state (16 atoms, 75 k-points, further k-points of its own for the field's response): 35 s on 16 vCPUs (AMD EPYC).", "phono3py and FourPhonon, phonon Boltzmann transport with three-phonon scattering and randomly sampled four-phonon processes, after a fit of force constants to given forces (16 atoms, 405 three-phonon q-points): 3.7 min on 16 vCPUs (AMD EPYC).", "Together these used 12 vCPU-hours."]}}